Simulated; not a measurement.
{"formula": "LaNiRuB2", "space_group": "I-4m2", "property": "electric field gradients and quadrupole couplings", "method": {"name": "r²SCAN", "program": "our DFT code", "known_error": "In our tests on 74 crystals, 83 quadrupole couplings of various elements lay typically 10% from the measured ones, and within 25% four times in five, though small ones can be far off."}, "notes": ["The gradients are for atoms at rest. Vzz is the tensor's principal value of largest size. A coupling is the size of eQVzz/h, for the isotope's tabulated quadrupole moment Q (Stone, IAEA, INDC(NDS)-0833, 2021).", "The gradient at Ni is less sure than the known error says. In our repeats of gradients over 0.3 × 10²¹ V/m² that passed our other checks, our DFT code's and VASP's sizes differed by over a quarter at 17 of 48 sites of Ni and 12 of 44 of Ir, against 4% of all others."], "caution": "Some of these results are doubtful; see the notes after them.", "values": {"sites": {"La": {"Vzz_1e21_V_per_m2": -20.3, "asymmetry": 0.0, "isotope": "139La", "quadrupole_coupling_size_MHz": 101, "highest_NQR_line_MHz": 21.7}, "Ni": {"Vzz_1e21_V_per_m2": 2.29, "asymmetry": 0.0, "isotope": "61Ni", "quadrupole_coupling_size_MHz": 8.98, "highest_NQR_line_MHz": 4.49}, "Ru": {"Vzz_1e21_V_per_m2": 8.44, "asymmetry": 0.0, "isotope": "101Ru", "quadrupole_coupling_size_MHz": 93.9, "highest_NQR_line_MHz": 28.2}, "B": {"Vzz_1e21_V_per_m2": 0.88, "asymmetry": 0.88, "Vzz_axis": "along c", "isotope": "11B", "quadrupole_coupling_size_MHz": 0.86, "highest_NQR_line_MHz": 0.482}}}, "structure": {"cell": {"a": 3.715, "c": 10.476}, "sites": [["La", "2a", 0, 0, 0], ["Ni", "2c", 0, 0.5, 0.25], ["Ru", "2d", 0, 0.5, 0.75], ["B", "4e", 0, 0, 0.3369]], "relaxed_in": "r²SCAN", "starting_structure": "a calculated one, made by putting other elements into a structure from the Materials Project or the Crystallography Open Database and relaxing it with the learned potential PET-OMat"}, "ground_state": {"method": "r²SCAN", "program": "our DFT code", "energy_above_hull_meV_per_atom": 11, "magnetic_order": "none"}, "notes_on_the_results": {"notes": ["By Löwdin's projections, B's p orbital along the axis of Vzz holds 0.80 electrons, and the two across it 0.88 each on average. These counts move charge from anions to cations, so they compare only between sites with like neighbours, and to about 0.03 electron. In our tests an imbalance of under 0.2 electron followed the gradient poorly.", "At La, Ni and Ru, a coarser mesh of k-points may change the gradient by up to a quarter, or by 0.04 × 10²¹ V/m² where it is small.", "Where the asymmetry is near 1, Vzz's sign and axis say little."]}, "run_times": {"this_property": ["Our DFT code, r²SCAN single point with electric field gradients (5 atoms, 6,561 k-points): 14 s on 16 vCPUs (AMD EPYC).", "Our DFT code, r²SCAN single point with electric field gradients (5 atoms, 2,700 k-points): 21 s on 4 vCPUs (AMD EPYC).", "Our DFT code, r²SCAN single point (5 atoms, 1,200 k-points): 16 s on 4 vCPUs (AMD EPYC).", "Together these used 6.2 vCPU-minutes."]}}